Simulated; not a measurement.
{"material": "amorphous TiO₂", "defect": "Ga in place of Ti", "method": "These results are calculated by density functional theory, in the hybrid HSE06 unless a key names another functional. The film is modelled by 6 periodic cells, with no surface, which were chosen from 8 for a low energy and a wide gap. First the learned potential PET-MAD-S 1.6 quenched them from the melt at about 50 K/ps, with springs to keep hot anions from pairing. r²SCAN then aged each by keeping whichever of over 100 local disturbances lowered it, and r²SCAN+rVV10 relaxed it to zero stress. Plain r²SCAN then relaxed its atoms once more. Each site is a random Ti atom of a cell. The film only relaxes about the defect, and isn't melted or annealed with it, so an impurity that was there during growth may be bonded otherwise. Our plane-wave PAW DFT code relaxed each charge at fixed volume and spin, first in r²SCAN (500 eV) from distorted starts and from the neighbouring charges' structures, and then in HSE06 (450 eV) from the best of those, at Γ. Spin–orbit coupling and zero-point motion are left out. Charged cells have Kumagai and Oba's correction, and vertical levels that of Gake et al., both in our own code, with the film's dielectric constants from perturbation theory in r²SCAN, at Γ in one to three of its cells.", "known_error": "In our tests, mostly on vacancies, H and main-group guests in oxides and nitrides, a site's thermodynamic level in HSE06 moved by 0.05 eV in VASP at the same structures (root mean square), by 0.2 in a cell four times as large, and by 0.2 with 60% more starts, which moved a mean of six sites by 0.1. Most hardly moved, and a few by 1 eV or more. Those starts moved HSE06's vertical levels by 0.4 eV, and formation energies in both HSE06 and r²SCAN by 0.2, apart from two sites in Si₃N₄. Where we compared them, HSE06's gaps of such cells lay from about 1.5 eV under measured ones (SiO₂ and AlN) to about 1 over (Nb₂O₅), so whether a level near an edge is in a real film's gap isn't settled.", "check_against_measurements": "In HSE06, eleven vertical levels in amorphous oxides were 0.9 eV from measured absorption, photoemission and detrapping energies (root mean square), which misses our bar of 0.6, though an absorption also has the attraction that these leave out. The error in a change was 1.2 eV, against 2.1 for predicting none. HSE06's thermodynamic levels in two silicate glasses failed against redox potentials in melts: under 80% of pairs were in order, and changes were worse than predicting none. A melt compensates each charge and these cells don't, and the errors follow the defect's charge, by about 1 eV for each unit.", "definitions": "A level is the Fermi level at which two relaxed charges are equal in energy, whatever barrier lies between them. A vertical level keeps the atoms of its first charge, and has no attraction between electron and hole. Each method's edges are its own highest filled and lowest empty levels of the same cell with nothing added. They can be tail states, and they and the film's own traps can lie on the miscoordinated atoms that a fast quench leaves. U is the level at which a charge gains an electron less that at which it loses one. It is given only at sites where every carrier is on or beside the defect, and the spin on the Ga changes in both steps with no bond between anions made or broken, so its mean needn't be the difference of the mean levels. A carrier counts as spread if under about half of it lies in a sphere of 15 atoms' volume. So small a cell can't hold a shallow, hydrogen-like state. A state with no unpaired electron is spin-restricted. Each method has its own state of each charge, which is the lowest that it found, except that one with a spread carrier has to be 0.7 eV lower to count, and one with a carrier trapped elsewhere 0.5 eV. Charges that weren't tried can be lower, as the film itself can trap further carriers. A bond is any contact within 0.45 Å of the covalent radii's sum that no third atom bridges at over 80°. Formation energies have the Fermi level at the method's own valence edge, and exchange atoms with α-Ga and ω-Ti. They leave out what the glass itself gained, where undoing the defect shows a gain. If the Ga held all the change, its formal valence would be the charge plus 4. An atom's spin or share is that in its Voronoi cell.", "charges_tried": ["0", "−1", "−2", "−3"], "site": "6 of 6", "place_angstrom": [6.58, 2.72, 1.18], "bonds_of_the_Ti_that_was_there_in_r2scan": "O at 1.79, O at 1.85, O at 1.90, O at 1.92, O at 2.07 Å", "the_host_cells_atoms_by_number_of_bonds_in_r2scan": {"O": {"2": 15, "3": 45, "4": 12}, "Ti": {"5": 8, "6": 23, "7": 5}}, "structure_before_relaxing_made_from_the_r2scan_host": {"lattice_angstrom": [[10.582, -0.169, -0.152], [-0.168, 10.951, 0.12], [-0.153, 0.122, 10.548]], "positions_angstrom": {"O1": [-0.01, 3.15, 8.22], "O2": [9.37, 5.27, 8.88], "O3": [4.66, -0.02, 1.69], "O4": [3.52, 3.83, 6.7], "O5": [1.16, 2.45, 2.52], "O6": [7.96, 3.39, 7.78], "O7": [9.93, 7.89, 6.51], "O8": [0.43, 7.26, 8.75], "O9": [1.83, 9.92, 9.15], "O10": [1.32, 9.81, 6.56], "O11": [4.61, 10.17, 10.16], "O12": [5.74, 5.97, 4.16], "O13": [5.62, 3.78, 8.56], "O14": [8.03, 3.57, 0.27], "O15": [0.67, 0.61, 4.63], "O16": [9.16, 1.46, 3.09], "O17": [7.42, 1.65, 5.21], "O18": [1.47, 5.74, 0.22], "O19": [4.72, 2.76, 0.78], "O20": [10.18, -0.33, 0.87], "O21": [1.76, 2.77, 5.14], "O22": [5.36, 8.09, 8.54], "O23": [0.26, 4.29, 3.61], "O24": [9.64, 9.71, 8.53], "O25": [5.68, 10.99, 4.35], "O26": [4.63, 3.5, 3.89], "O27": [6.1, 4.71, 1.46], "O28": [6.47, 1.17, 0.17], "O29": [2.71, 4.11, 1.88], "O30": [10.23, 8.82, 3.35], "O31": [8.55, 1.42, 9.38], "O32": [7.33, 10.29, 2.22], "O33": [3.77, 10.02, 7.43], "O34": [6.11, 7.77, 0.71], "O35": [7.59, 6.44, 2.45], "O36": [2.42, 8.8, 2.45], "O37": [0.41, 1.0, 9.59], "O38": [1.6, 11.02, 2.26], "O39": [7.51, 7.66, 5.13], "O40": [1.88, 4.78, 8.23], "O41": [8.64, 7.13, 0.03], "O42": [3.81, 5.35, 9.89], "O43": [2.73, 7.62, 7.74], "O44": [9.64, 6.5, 4.27], "O45": [8.19, 5.31, 6.35], "O46": [0.36, 5.3, 6.32], "O47": [4.0, 1.53, 8.75], "O48": [7.36, 9.68, 10.12], "O49": [9.75, 5.23, 1.09], "O50": [1.84, 1.57, 7.21], "O51": [6.51, 9.68, 6.74], "O52": [2.88, 5.04, 4.55], "O53": [3.11, 10.13, 4.9], "O54": [6.7, 5.86, 9.69], "O55": [5.56, 5.92, 6.8], "O56": [6.58, 1.99, 2.82], "O57": [8.51, 10.13, 4.84], "O58": [3.34, 1.38, 3.77], "O59": [4.65, 8.32, 5.73], "O60": [1.79, 7.45, 5.09], "O61": [7.66, 7.31, 7.89], "O62": [5.93, 3.48, 5.94], "O63": [0.57, 8.12, 0.8], "O64": [5.29, 8.68, 2.81], "O65": [2.96, 7.82, 10.3], "O66": [0.15, 3.09, 0.41], "O67": [2.66, 1.29, 0.13], "O68": [7.97, 4.11, 4.16], "O69": [9.87, 2.75, 5.64], "O70": [4.68, 1.25, 6.09], "O71": [1.31, 6.26, 2.64], "O72": [4.0, 6.35, 1.9], "Ti73": [6.78, 5.05, 8.0], "Ti74": [7.83, 5.43, 0.76], "Ti75": [2.17, 0.76, 5.47], "Ti76": [6.95, 7.91, 9.56], "Ti77": [10.16, 6.58, 10.28], "Ti78": [2.37, 7.3, 1.41], "Ti79": [5.65, 1.98, 4.56], "Ti80": [0.74, 4.36, 1.75], "Ti81": [4.63, 4.91, 5.28], "Ti82": [11.09, 9.3, 1.92], "Ti83": [7.84, 5.87, 4.22], "Ti84": [0.95, 1.36, 0.87], "Ti85": [4.27, 4.63, 0.94], "Ti86": [-0.04, 2.32, 4.13], "Ti87": [3.79, 9.01, 8.99], "Ti88": [0.86, 6.01, 4.39], "Ti89": [5.02, 10.27, 5.98], "Ti90": [7.78, 0.33, 3.63], "Ti91": [4.69, 2.73, 7.41], "Ti92": [8.13, 3.26, 5.85], "Ti93": [9.2, 3.14, 9.23], "Ti94": [3.24, 10.59, 3.04], "Ti95": [9.7, 6.07, 7.18], "Ti96": [6.29, 7.83, 6.63], "Ti97": [2.78, 3.29, 3.62], "Ti98": [9.21, 8.47, 4.88], "Ti99": [4.68, 1.02, -0.04], "Ti100": [2.35, 6.23, 9.11], "Ti101": [1.21, 3.59, 6.98], "Ti102": [0.48, 9.05, 8.02], "Ti103": [9.09, -0.21, 9.76], "Ti104": [2.06, 0.79, 8.9], "Ti105": [2.75, 8.54, 6.1], "Ti106": [5.65, 6.99, 2.47], "Ti107": [5.99, 9.63, 1.24], "Ga108": [6.58, 2.72, 1.18]}}, "gap_in_hse06_ev": 4.19, "gap_in_r2scan_ev": 2.93, "levels": [{"charges": "0/−1", "above_valence_edge_in_hse06_ev": 1.34, "below_conduction_edge_in_hse06_ev": 2.85, "above_valence_edge_in_r2scan_ev": 0.67, "notes_on_hse06": ["Here a carrier lies mainly on the film's atoms beyond the defect's first neighbours at charge 0, in a trap that the film has anyway or that the defect made."]}, {"charges": "−1/−2", "above_valence_edge_in_hse06_ev": 3.61, "below_conduction_edge_in_hse06_ev": 0.58, "above_valence_edge_in_r2scan_ev": 2.91, "notes_on_hse06": ["Here a carrier lies mainly on the film's atoms beyond the defect's first neighbours at charge −2, in a trap that the film has anyway or that the defect made."]}, {"charges": "−2/−3", "above_valence_edge_in_hse06_ev": 3.53, "below_conduction_edge_in_hse06_ev": 0.65, "above_valence_edge_in_r2scan_ev": 2.94, "notes_on_hse06": ["Here a carrier lies mainly on the film's atoms beyond the defect's first neighbours at charge −2 and −3, in a trap that the film has anyway or that the defect made."]}, {"charges": "−1/−3", "above_valence_edge_in_hse06_ev": 3.57, "below_conduction_edge_in_hse06_ev": 0.61, "above_valence_edge_in_r2scan_ev": 2.92, "notes_on_hse06": ["Here a carrier lies mainly on the film's atoms beyond the defect's first neighbours at charge −3, in a trap that the film has anyway or that the defect made."]}], "states_in_hse06": [{"charge": "0", "unpaired_electrons": 1, "carriers": "some trapped elsewhere in the film", "lowest_of_the_charges_tried_at_fermi_levels": "below 1.34 eV", "formation_energy_in_r2scan_ev": 5.41, "bonds_of_the_added_Ga": "O at 1.82, O at 1.82, O at 1.87, O at 1.91 Å", "atoms_with_most_spin": [{"atom": "O13", "spin": 0.59, "from_the_added_atom_angstrom": 3.6, "bonds": "Ti at 1.87, Ti at 2.00 Å"}, {"atom": "O6", "spin": 0.4, "from_the_added_atom_angstrom": 4.2, "bonds": "Ti at 1.96, Ti at 1.97, Ti at 2.32 Å"}], "other_minima": [{"uncorrected_energy_over_this_in_hse06_ev": 0.14, "unpaired_electrons": 1}, {"uncorrected_energy_over_this_in_hse06_ev": 0.73, "unpaired_electrons": 1, "carriers": "on or beside the defect"}, {"uncorrected_energy_over_this_in_hse06_ev": 0.75, "unpaired_electrons": 1, "carriers": "on or beside the defect"}, {"uncorrected_energy_over_this_in_hse06_ev": 1.12, "unpaired_electrons": 1, "carriers": "on or beside the defect"}], "unpaired_electrons_tried_in_either_method": [1], "starts": {"HSE06": 6, "r²SCAN": 13}, "largest_force_ev_per_angstrom": 0.017, "relaxed_positions_of_atoms_that_moved_over_0.15_angstrom": {"O2": [9.31, 5.16, 8.99], "O4": [3.18, 3.65, 7.23], "O6": [7.75, 3.41, 7.74], "O7": [10.05, 7.68, 6.56], "O8": [0.32, 7.33, 8.92], "O12": [5.78, 6.19, 4.01], "O13": [5.84, 3.77, 8.41], "O14": [7.97, 3.54, 0.41], "O17": [7.26, 1.62, 5.23], "O19": [5.0, 2.81, 0.63], "O25": [5.48, 10.85, 4.32], "O26": [4.78, 3.65, 3.57], "O27": [6.01, 5.11, 1.39], "O28": [6.49, 0.8, 0.24], "O30": [10.36, 8.92, 3.52], "O34": [6.13, 7.91, 0.65], "O40": [1.31, 5.18, 8.13], "O42": [3.65, 5.18, 9.78], "O45": [8.54, 5.3, 6.52], "O46": [0.47, 5.1, 6.02], "O50": [1.78, 1.43, 7.18], "O52": [3.09, 4.94, 4.71], "O55": [5.82, 5.88, 6.65], "O56": [6.56, 1.86, 2.89], "O58": [3.52, 1.62, 4.04], "O62": [5.62, 3.44, 5.81], "O63": [0.57, 8.1, 0.99], "O68": [7.74, 4.26, 4.3], "O69": [9.7, 2.67, 5.54], "O70": [4.77, 1.23, 6.23], "O71": [1.43, 6.13, 2.67], "Ti73": [7.09, 5.25, 7.93], "Ti77": [10.15, 6.66, 10.45], "Ti79": [5.45, 2.0, 4.41], "Ti81": [4.87, 4.98, 5.02], "Ti82": [11.18, 9.37, 2.05], "Ti83": [7.86, 6.03, 4.16], "Ti84": [1.08, 1.26, 0.99], "Ti93": [9.41, 3.16, 9.34], "Ti94": [3.97, 9.97, 3.17], "Ti95": [10.12, 5.86, 7.33], "Ti98": [9.32, 8.51, 4.99], "Ti106": [5.69, 6.92, 2.23], "Ti107": [6.18, 9.85, 1.08], "Ga108": [6.78, 2.39, 1.17]}}, {"charge": "−1", "unpaired_electrons": 0, "lowest_of_the_charges_tried_at_fermi_levels": "above 1.34 eV and below 3.57 eV", "formation_energy_in_r2scan_ev": 6.08, "correction_included_in_hse06_ev": 0.05, "bonds_of_the_added_Ga": "O at 1.81, O at 1.82, O at 1.87, O at 1.91 Å", "other_minima": [{"uncorrected_energy_over_this_in_hse06_ev": 0.07, "unpaired_electrons": 0}], "unpaired_electrons_tried_in_either_method": [0], "starts": {"HSE06": 2, "r²SCAN": 11}, "largest_force_ev_per_angstrom": 0.045, "relaxed_positions_of_atoms_that_moved_over_0.15_angstrom": {"O2": [9.34, 5.17, 8.99], "O4": [3.12, 3.69, 7.22], "O7": [10.03, 7.7, 6.55], "O8": [0.3, 7.36, 8.92], "O12": [5.78, 6.18, 4.01], "O13": [5.65, 3.88, 8.38], "O14": [7.94, 3.54, 0.42], "O19": [4.99, 2.8, 0.64], "O24": [9.63, 9.8, 8.42], "O25": [5.49, 10.84, 4.33], "O26": [4.79, 3.64, 3.59], "O27": [6.0, 5.11, 1.38], "O28": [6.48, 0.79, 0.24], "O30": [10.35, 8.93, 3.52], "O40": [1.26, 5.22, 8.11], "O42": [3.6, 5.19, 9.79], "O45": [8.5, 5.31, 6.5], "O46": [0.44, 5.11, 6.01], "O50": [1.8, 1.41, 7.17], "O52": [3.09, 4.94, 4.69], "O55": [5.8, 5.88, 6.63], "O56": [6.57, 1.86, 2.91], "O58": [3.53, 1.62, 4.07], "O62": [5.61, 3.45, 5.83], "O63": [0.56, 8.1, 0.99], "O68": [7.76, 4.25, 4.33], "O70": [4.82, 1.23, 6.26], "O71": [1.42, 6.14, 2.67], "Ti73": [7.0, 5.13, 7.96], "Ti77": [10.14, 6.65, 10.44], "Ti79": [5.47, 2.01, 4.45], "Ti81": [4.86, 4.99, 5.03], "Ti82": [11.17, 9.38, 2.05], "Ti84": [1.05, 1.27, 0.98], "Ti89": [5.0, 10.35, 6.13], "Ti93": [9.37, 3.16, 9.23], "Ti94": [4.0, 9.96, 3.19], "Ti95": [10.07, 5.88, 7.32], "Ti106": [5.69, 6.9, 2.22], "Ti107": [6.18, 9.84, 1.08], "Ga108": [6.77, 2.38, 1.18]}}, {"charge": "−2", "unpaired_electrons": 1, "carriers": "some trapped elsewhere in the film", "formation_energy_in_r2scan_ev": 8.99, "correction_included_in_hse06_ev": 0.18, "bonds_of_the_added_Ga": "O at 1.80, O at 1.82, O at 1.87, O at 1.90 Å", "atoms_with_most_spin": [{"atom": "Ti101", "spin": 0.82, "from_the_added_atom_angstrom": 7.2, "bonds": "O at 1.92, O at 1.95, O at 2.03, O at 2.09, O at 2.18, O at 2.21, O at 2.55 Å"}], "other_minima": [{"uncorrected_energy_over_this_in_hse06_ev": 0.18, "unpaired_electrons": 1}], "unpaired_electrons_tried_in_either_method": [1], "starts": {"HSE06": 4, "r²SCAN": 17}, "largest_force_ev_per_angstrom": 0.03, "relaxed_positions_of_atoms_that_moved_over_0.15_angstrom": {"O11": [4.53, 10.27, 10.03], "O14": [7.93, 3.59, 0.44], "O19": [4.95, 2.81, 0.7], "O25": [5.5, 10.84, 4.31], "O26": [4.69, 3.63, 3.74], "O27": [6.01, 5.11, 1.48], "O28": [6.49, 0.89, 0.18], "O34": [6.1, 7.98, 0.74], "O50": [1.89, 1.45, 7.14], "O58": [3.53, 1.56, 4.01], "O64": [5.07, 8.53, 3.04], "O70": [4.91, 1.23, 6.23], "Ti79": [5.47, 2.0, 4.44], "Ti93": [9.35, 3.19, 9.15], "Ti94": [4.0, 9.94, 3.18], "Ti101": [1.35, 3.58, 6.88], "Ti103": [9.23, -0.14, 9.69], "Ti107": [6.28, 9.93, 0.88], "Ga108": [6.75, 2.44, 1.18]}}, {"charge": "−3", "unpaired_electrons": 2, "carriers": "some trapped elsewhere in the film", "lowest_of_the_charges_tried_at_fermi_levels": "above 3.57 eV", "formation_energy_in_r2scan_ev": 11.92, "correction_included_in_hse06_ev": 0.32, "bonds_of_the_added_Ga": "O at 1.80, O at 1.81, O at 1.87, O at 1.90 Å", "atoms_with_most_spin": [{"atom": "Ti81", "spin": 0.87, "from_the_added_atom_angstrom": 5.3, "bonds": "O at 2.03, O at 2.03, O at 2.04, O at 2.04, O at 2.14, O at 2.14 Å"}, {"atom": "Ti101", "spin": 0.83, "from_the_added_atom_angstrom": 7.2, "bonds": "O at 1.93, O at 1.97, O at 2.02, O at 2.09, O at 2.15, O at 2.23, O at 2.57 Å"}], "other_minima": [{"uncorrected_energy_over_this_in_hse06_ev": 1.11, "unpaired_electrons": 0}], "unpaired_electrons_tried_in_either_method": [0, 2], "starts": {"HSE06": 2, "r²SCAN": 20}, "largest_force_ev_per_angstrom": 0.012, "relaxed_positions_of_atoms_that_moved_over_0.15_angstrom": {"O12": [5.77, 6.12, 4.11], "O14": [7.92, 3.58, 0.47], "O19": [4.95, 2.82, 0.69], "O25": [5.49, 10.82, 4.3], "O26": [4.61, 3.64, 3.78], "O27": [6.0, 5.11, 1.49], "O28": [6.47, 0.85, 0.22], "O50": [1.87, 1.43, 7.15], "O52": [2.65, 4.95, 4.55], "O56": [6.49, 1.9, 2.91], "O58": [3.5, 1.53, 4.01], "O64": [5.14, 8.68, 2.78], "O69": [9.74, 2.68, 5.57], "O70": [4.88, 1.22, 6.22], "Ti79": [5.43, 2.02, 4.45], "Ti84": [1.04, 1.26, 0.96], "Ti88": [0.99, 5.93, 4.39], "Ti93": [9.35, 3.18, 9.15], "Ti94": [3.98, 9.98, 3.17], "Ti101": [1.34, 3.57, 6.86], "Ti107": [6.14, 9.84, 1.05], "Ga108": [6.74, 2.42, 1.2]}}]}